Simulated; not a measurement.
{"formula": "NiIr2Cu", "space_group": "C2/m", "property": "a calculation that gave no result", "of": {"calculation": "magnetocrystalline anisotropy", "settings": {"functional": "r2SCAN", "self-consistent": false}}, "method": {"name": "magnetocrystalline anisotropy, for the crystal as relaxed in r²SCAN", "program": "dft"}, "notes": ["The remaining notes are on the crystal's structure and ground state.", "r²SCAN can give a metal moments that are too large, or that the real one lacks, and can choose the wrong order."], "structure": {"cell": {"a": 8.543, "b": 2.663, "c": 4.616, "beta": 100.39}, "sites": [["Ni", "2a", 0, 0, 0], ["Ir", "4i", 0.2538, 0, 0.7526], ["Cu", "2d", 0, 0.5, 0.5]], "relaxed_in": "r²SCAN", "starting_structure": "a calculated one from the Alexandria database"}, "ground_state": {"method": "r²SCAN", "program": "dft", "energy_above_hull_meV_per_atom": 63, "magnetic_order": "ferromagnetic"}, "notes_on_the_results": {"notes": ["The anisotropy is not settled, since the finest k-mesh gives K = 0.80 MJ/m³, but only to within about 0.46. Spin–orbit coupling is added to the collinear state by second variation. In r²SCAN the spin moments within atomic spheres are Ni 0.82, Ir 0.29, Cu 0.05 μB. The net spin moment gives μ₀M = 0.31 T. The finest k-mesh has 21,168 points, with 42 empty bands and a smearing of 0.1 eV."]}, "run_times": {"this_calculation": ["r²SCAN single point with force-theorem magnetic anisotropy (4 atoms, 784 k-points, spin-polarised): 2.5 min on 4 vCPUs (Intel Xeon).", "r²SCAN single point with force-theorem magnetic anisotropy, 2 runs (4 atoms, 784 k-points, spin-polarised): 2.4 min (6,272-point k-mesh for the non-self-consistent bands) and 4.2 min (21,168-point k-mesh for the non-self-consistent bands) on 16 vCPUs (Intel Xeon).", "pymatgen, Ewald sums of magnetic dipoles: 1 s on 4 vCPUs (AMD EPYC).", "Together these used 1.9 vCPU-hours."]}}